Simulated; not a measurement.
{"formula": "MgAl2SiN4", "space_group": "I-42m", "property": "point defect", "of": {"defect": "interstitial H"}, "method": {"name": "r²SCAN supercell at one k-point, searched from several starting structures in PBEsol, corrected for its size, and set against HSE06's band edges", "program": "VASP 6.6.1, with our DFT code for the band edges and the permittivity, and pydefect 0.10.1 for the correction", "known_error": "Hydrogen's levels were 0.07 eV from measured ones on average in eight semiconductors, though in wide gaps it came out deep where a shallow state is also seen; formation energies were 0.5 eV off for Schottky and Frenkel pairs, nearly all in halides, and a like calculation of neutral oxygen vacancies was 0.8 eV off."}, "notes": ["Charges from +1 to −1 were calculated, in a supercell of 80 atoms whose images lie 9.5 Å apart. There, at one mean-value k-point, away from Γ, VASP relaxed ten defect structures with PBEsol, and then, with r²SCAN, the best at each charge that the defect held. A relaxation stops, often at its first step in the second functional, once it is predicted to gain under 4 meV more in the first or 8 meV in the second, and that gain is counted. One that runs out of steps may have up to 50 meV left. The size correction (after Kumagai and Oba) uses a static permittivity of 7.8 to 8.6 by axis.", "Aligned by the mean electrostatic potential, HSE06's valence-band top lies 0.69 eV below r²SCAN's, and its conduction-band bottom 0.01 eV below r²SCAN's, whose gap is 3.80 eV with the supercell's settings. Unless it is said below, a deep level stays put while those edges move, so its depth changes by that edge's shift.", "Only its likeliest places were calculated, so a lower one may have been missed. Only the nearest neighbours are listed, so longer bonds may be left out. HSE06 often makes so wide a gap too narrow, by a few tenths of an eV or, in the widest, by over 2 eV, so levels may lie further from one edge or both than is given, and one just inside the true gap may be missed. The edges' error also passes into the formation energies of charged states, and of those with a shallow or localised carrier.", "The remaining notes are on the crystal's structure and ground state.", "The gap in r²SCAN is typically 20 to 30% too narrow, by our tests."], "values": {"host_band_gap_eV": 4.48, "stable_charges": [1, -1], "transition_levels": [{"charges": "+1/-1", "above_valence_band_eV": 3.25, "below_conduction_band_eV": 1.24}], "formation_energy_with_fermi_level_at_valence_band_top_eV": {"+1": -0.65, "0": 3.56, "-1": 5.85}, "formation_energy_with_fermi_level_in_mid_gap_eV": 1.59, "growth_for_these_energies": {"favours_the_defect": "most", "chemical_potentials_from_elements_at_0_K_eV": {"H": -0.71}, "in_equilibrium_with": ["H₂ gas at 1000 K and 1 bar"]}}, "structure": {"cell": {"a": 4.466, "c": 8.417}, "sites": [["Mg", "2a", 0, 0, 0], ["Al", "4d", 0, 0.5, 0.25], ["Si", "2b", 0, 0, 0.5], ["N", "8i", 0.2211, 0.2211, 0.3737]], "relaxed_in": "r²SCAN", "starting_structure": "a calculated one from the Alexandria database"}, "ground_state": {"method": "r²SCAN", "program": "our DFT code", "energy_above_hull_meV_per_atom": 43, "magnetic_order": "none"}, "notes_on_the_results": {"notes": ["The level (+1/−1) takes more than one electron at once (negative U), and there the charge 0 lies 0.97 eV higher.", "At a charge of +1, it has 1 N at 1.05 Å. At a charge of −1, it has 2 Al at 1.78 Å, 1 Mg at 1.81 Å and 1 Si at 1.85 Å.", "H₂ is taken as no richer than at 1000 K and 1 bar, and all else is at 0 K. With the Fermi level less than 0.65 eV above the valence-band top its energy is below zero, so it would form until it had pushed the Fermi level back."]}, "run_times": {"this_property": ["Our DFT code, r²SCAN single point (8 atoms, 5×5×5 k-mesh): 6 s on 4 vCPUs (AMD EPYC).", "Our DFT code, HSE06 single point with band energies (8 atoms, 75 k-points, bands at 4 k-points): 20 s on 16 vCPUs (AMD EPYC).", "Our DFT code, r²SCAN single point with band energies (8 atoms, 245 k-points, bands at 4 k-points): 7 s on 4 vCPUs (AMD EPYC).", "Our DFT code, r²SCAN DFPT Γ-point phonons, permittivity and Born charges with their ground state (8 atoms, 5×5×5 k-mesh, further k-points of its own for the field's response): 16 s on 4 vCPUs (Intel Xeon 6975P-C).", "pydefect, finite-size charge corrections, 10 runs: 2 to 3 s each on 4 vCPUs (AMD EPYC), summing to 23 s.", "Its runs, timed or not, include those on the perfect crystal, and any on an element, but not those behind its hull of competing phases."]}}